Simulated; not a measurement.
{"formula": "C14H17NO2", "space_group": "P2_1", "property": "effective masses", "method": {"name": "r²SCAN+rVV10 without spin–orbit coupling or phonons, as the bare bands' conductivity masses, averaged over each edge's carriers at 300 K", "program": "The DFT code and BoltzTraP2 26.3.1"}, "notes": ["A carrier's mass is the harmonic mean over directions.", "The distance to the next band is the least at one k-point, among the states within 0.1 eV of the edge.", "A density-of-states mass gives the effective density of states at 300 K, and can lie under the conductivity mass where a band isn't parabolic.", "Coordinates of k are in the reciprocal axes of the conventional cell.", "The remaining notes are on the crystal's structure and ground state.", "In a crystal of molecules, the gap in r²SCAN+rVV10 was typically 35 to 45% narrower than by G₀W₀ in our tests."], "structure": {"cell": {"a": 7.388, "b": 8.125, "c": 10.024, "beta": 106.43}, "sites": [["C", "2a", 0.0236, 0, 0.0614], ["C", "2a", 0.0227, 0.5725, 0.7169], ["C", "2a", 0.0774, 0.5824, 0.8614], ["C", "2a", 0.133, 0.9765, 0.3497], ["C", "2a", 0.13, 0.6569, 0.6295], ["C", "2a", 0.1788, 0.9046, 0.129], ["C", "2a", 0.2329, 0.8918, 0.2732], ["C", "2a", 0.2202, 0.9319, 0.7278], ["C", "2a", 0.2543, 0.5363, 0.5749], ["C", "2a", 0.3441, 0.1784, 0.8763], ["C", "2a", 0.3753, 0.0617, 0.766], ["C", "2a", 0.4119, 0.3645, 0.308], ["C", "2a", 0.4267, 0.4882, 0.1975], ["C", "2a", 0.4578, 0.7237, 0.6936], ["H", "2a", 0.0166, 0.51, 0.0512], ["H", "2a", 0.0299, 0.7183, 0.5418], ["H", "2a", 0.1774, 0.9692, 0.4624], ["H", "2a", 0.1993, 0.6562, 0.913], ["H", "2a", 0.183, 0.4903, 0.4716], ["H", "2a", 0.1993, 0.2238, 0.8484], ["H", "2a", 0.2574, 0.8409, 0.0685], ["H", "2a", 0.2988, 0.4338, 0.6487], ["H", "2a", 0.2678, 0.3194, 0.2902], ["H", "2a", 0.3531, 0.8173, 0.3275], ["H", "2a", 0.3226, 0.5857, 0.1894], ["H", "2a", 0.3544, 0.1317, 0.6686], ["H", "2a", 0.3722, 0.1163, 0.9769], ["H", "2a", 0.3938, 0.4285, 0.0953], ["H", "2a", 0.4389, 0.284, 0.8883], ["H", "2a", 0.4565, 0.4226, 0.4106], ["H", "2a", 0.4818, 0.1407, 0.218], ["O", "2a", 0.0542, 0.9661, 0.7165], ["O", "2a", 0.4144, 0.6308, 0.5695], ["N", "2a", 0.2709, 0.7776, 0.7014]], "relaxed_in": "r²SCAN+rVV10", "starting_structure": "a measured one from the Crystallography Open Database"}, "values": {"electron_mass_mₑ": 13, "electron_masses_by_direction_mₑ": {"along b": 7.9, "along a": 12, "normal to the ab plane": 50}, "electron_density_of_states_mass_mₑ": 9.1, "effective_density_of_conduction_states_at_300_K_per_cm3": 6.9e+20, "conduction_bottom_at": "zone-boundary point k = (0.5, 0, −0.5)", "distance_to_the_next_conduction_band_eV": 0.0, "hole_mass_mₑ": 8.3, "hole_masses_by_direction_mₑ": {"at 4° from a": 4.2, "along b": 11, "at 4° from the normal to the ab plane": 36}, "hole_density_of_states_mass_mₑ": 6.8, "effective_density_of_valence_states_at_300_K_per_cm3": 4.5e+20, "valence_top_at": "zone-boundary point k = (0, 0, 0.5)", "distance_to_the_next_valence_band_eV": 0.0}, "ground_state": {"method": "r²SCAN+rVV10", "program": "dft", "energy_above_hull_meV_per_atom": 150, "magnetic_order": "none"}, "notes_on_the_results": {"notes": ["The remaining notes are on the crystal's structure and ground state.", "Its volume ends 8% smaller than in the measured structure from which it began. The calculation leaves out thermal and zero-point expansion."], "on_the_method": {"known_error": "We have no test on crystals of molecules or on bands as narrow as its electrons' and holes', whose masses depend strongly on the functional, and whose real carriers often hop as small polarons."}}, "run_times": {"this_property": ["r²SCAN+rVV10 single point with band energies, 4 runs (68 atoms, 3×3×3 k-mesh): from 14 s (bands at 32 k-points) to 2.5 min (bands at 320 k-points) on 16 vCPUs, summing to 6.5 min.", "BoltzTraP2, band interpolation and Boltzmann transport (68 atoms, 10 bands, 218 irreducible k-points): 4 s on 4 vCPUs (Intel Xeon).", "Together these used 1.7 vCPU-hours."]}}